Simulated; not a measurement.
{"formula": "CeBeSc2N4", "space_group": "Cmcm", "property": "effective masses", "method": {"name": "r²SCAN without spin–orbit coupling or phonons, as the bare bands' conductivity masses, averaged over each edge's carriers at 300 K", "program": "The DFT code and BoltzTraP2 26.3.1", "known_error": "We have no test on f bands, whose masses depend strongly on the functional."}, "notes": ["A carrier's mass is the harmonic mean over directions.", "The distance to the next band is the least at one k-point, among the states within 0.1 eV of the edge.", "Coordinates of k are in the reciprocal axes of the conventional cell."], "caution": "Some of these results are doubtful; see the notes after them.", "values": {"electron_mass_mₑ": 2.2, "electron_masses_by_direction_mₑ": {"along a": 1.4, "along b": 1.6, "along c": 34}, "electron_density_of_states_mass_mₑ": 2.6, "effective_density_of_conduction_states_at_300_K_per_cm3": 1e+20, "conduction_bottom_at": "zone-boundary point k = (0, 1, 0)", "distance_to_the_next_conduction_band_eV": 0.0, "hole_mass_mₑ": 0.48, "hole_masses_by_direction_mₑ": {"along c": 0.26, "along b": 0.8, "along a": 0.9}, "hole_density_of_states_mass_mₑ": 0.54, "effective_density_of_valence_states_at_300_K_per_cm3": 1e+19, "valence_top_at": "Γ", "distance_to_the_next_valence_band_eV": 0.33}, "structure": {"cell": {"a": 3.196, "b": 10.526, "c": 10.724}, "sites": [["Ce", "4c", 0, 0.1029, 0.25], ["Be", "4c", 0, 0.8294, 0.25], ["Sc", "8f", 0, 0.3678, 0.0505], ["N", "4a", 0, 0, 0], ["N", "4c", 0, 0.4307, 0.25], ["N", "8f", 0, 0.2674, 0.6249]], "relaxed_in": "r²SCAN", "starting_structure": "a calculated one from the Alexandria database"}, "ground_state": {"method": "r²SCAN", "program": "dft", "energy_above_hull_meV_per_atom": 31, "magnetic_order": "none"}, "notes_on_the_results": {"notes": ["The gap of these bands, 0.46 eV, is well under HSE06's with spin–orbit coupling, 0.91, so a light band's mass is probably too light.", "The conduction band may be cerium's 4f, which r²SCAN misplaces.", "The remaining notes are on the crystal's structure and ground state.", "In r²SCAN, a gap as narrow as this crystal's is often half the real one, or less."]}, "run_times": {"this_property": ["r²SCAN single point with band energies, 6 runs (16 atoms, 180 k-points): from 9 s (bands at 320 k-points) to 17 s (bands at 202 k-points) on 16 vCPUs, summing to 78 s.", "BoltzTraP2, band interpolation and Boltzmann transport (16 atoms, 10 bands, 574 irreducible k-points): 23 s on 4 vCPUs (AMD EPYC).", "Together these used 22 vCPU-minutes."]}}